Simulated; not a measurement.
{"formula": "Ag3PbCl2F6", "space_group": "C2/m", "property": "altermagnetism and spin splitting", "method": {"name": "r²SCAN", "program": "dft", "known_error": "Its classing of a given order agreed with a second analysis for all 137 antiferromagnets in our tests, so it is as sure as the calculated order and structure."}, "notes": ["These values belong to the calculated collinear order, which may well not be the real one, and another order would have others.", "The values leave out spin–orbit coupling.", "The remaining notes are on the crystal's structure and ground state.", "Without a U, r²SCAN can turn an insulating oxide or halide with moments into a metal.", "r²SCAN can give a metal moments that are too large, or that the real one lacks, and can choose the wrong order."], "caution": "The crystal's structure or ground state is in some doubt; see the notes after the results.", "values": {"is_altermagnet": false, "largest_spin_moment_within_a_sphere_μB": 0.22}, "structure": {"cell": {"a": 12.932, "b": 6.834, "c": 4.765, "beta": 92.13}, "sites": [["Ag", "2a", 0, 0, 0], ["Ag", "4f", 0.25, 0.25, 0.5], ["Pb", "2d", 0, 0.5, 0.5], ["Cl", "4i", 0.1762, 0, 0.811], ["F", "4i", 0.3592, 0, 0.2733], ["F", "8j", 0.0665, 0.2772, 0.2642]], "relaxed_in": "r²SCAN", "starting_structure": "a calculated one from the Alexandria database"}, "ground_state": {"method": "r²SCAN", "program": "dft", "energy_above_hull_meV_per_atom": 23, "magnetic_order": "antiferromagnetic", "kind_of_order_is_decided_in_this_method": false}, "notes_on_the_results": {"notes": ["In the calculated order, spins are parallel out to 3.42 Å, and opposed in all of the Ag1–Ag2 pairs at 4.30 Å and in none at 4.43 Å. An element's sites are numbered as they come in the structure. The real crystal's pattern can be another.", "It isn't an altermagnet, since a translation takes one spin's atoms to the other's, which makes the two spins' bands the same at every k-point. None of the orders that were searched is one.", "The remaining notes are on the crystal's structure and ground state.", "The magnetic order is undecided, since the lowest states are too close to rank with confidence.", "The ground state's Fermi level lies about 0.4 eV below a gap of about 0.8 eV, with 2 holes between them for every 24 atoms."]}}